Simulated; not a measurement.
{"formula": "C18H24CuN12O10V2", "space_group": "P-1", "property": "band gap", "method": {"name": "HSE06, without phonons or spin–orbit coupling", "program": "dft", "known_error": "In our tests on nine magnetic oxides of copper, HSE06's gap was always wider than the measured one, by 1.4 eV on average."}, "notes": ["The least direct gap is taken within one spin.", "Excitations within a partly filled d shell can absorb light far below this gap.", "Coordinates of k are in the reciprocal axes of the conventional cell.", "The remaining notes are on the crystal's structure and ground state.", "r²SCAN+rVV10 can choose the wrong magnetic order, or give one to a crystal that really has none."], "caution": "The crystal's structure or ground state is in some doubt; see the notes after the results.", "structure": {"cell": {"a": 8.289, "b": 8.825, "c": 9.871, "alpha": 86.71, "beta": 66.51, "gamma": 88.26}, "sites": [["Cu", "1a", 0, 0, 0], ["V", "2i", 0.1773, 0.2169, 0.6071], ["C", "2i", 0.0305, 0.1728, 0.2396], ["C", "2i", 0.0885, 0.3172, 0.0411], ["C", "2i", 0.0977, 0.4064, 0.1467], ["C", "2i", 0.316, 0.8497, 0.042], ["C", "2i", 0.374, 0.4621, 0.6953], ["C", "2i", 0.3739, 0.9296, 0.8158], ["C", "2i", 0.4568, 0.732, 0.3952], ["C", "2i", 0.4685, 0.5123, 0.2971], ["C", "2i", 0.4903, 0.8197, 0.9623], ["O", "2i", 0.0094, 0.6891, 0.4341], ["O", "2i", 0.0819, 0.1485, 0.7746], ["O", "2i", 0.1116, 0.4148, 0.5829], ["O", "2i", 0.1944, 0.0703, 0.4728], ["O", "2i", 0.353, 0.0846, 0.4989], ["N", "2i", 0.0467, 0.1719, 0.1007], ["N", "2i", 0.0614, 0.3127, 0.2707], ["N", "2i", 0.2456, 0.9188, 0.9492], ["N", "2i", 0.3644, 0.6358, 0.3542], ["N", "2i", 0.3827, 0.324, 0.6342], ["N", "2i", 0.476, 0.1292, 0.1803], ["H", "2i", 0.0056, 0.9218, 0.6802], ["H", "2i", 0.0415, 0.3398, 0.3766], ["H", "2i", 0.1089, 0.3455, 0.9281], ["H", "2i", 0.1247, 0.5253, 0.1448], ["H", "2i", 0.2367, 0.828, 0.158], ["H", "2i", 0.2332, 0.6484, 0.3731], ["H", "2i", 0.2569, 0.5318, 0.7284], ["H", "2i", 0.3629, 0.9754, 0.7161], ["H", "2i", 0.3578, 0.1252, 0.2688], ["H", "2i", 0.4061, 0.8383, 0.4457], ["H", "2i", 0.4091, 0.2305, 0.0057], ["H", "2i", 0.4229, 0.4185, 0.2572]], "relaxed_in": "r²SCAN+rVV10", "starting_structure": "a measured one from the Crystallography Open Database"}, "values": {"band_gap_eV": 4.26, "gap_type": "indirect, but nearly direct", "valence_top_at": "zone-boundary point k = (0, 0.5, 0)", "conduction_bottom_at": "zone-boundary point k = (0.5, 0.5, 0)", "least_direct_gap_eV": 4.27, "least_direct_gap_at": "zone-boundary point k = (0, 0.5, 0)", "sizes_of_the_largest_moments_within_atomic_spheres_μB": {"Cu": 0.74}}, "ground_state": {"method": "r²SCAN+rVV10", "program": "dft", "energy_above_hull_meV_per_atom": 336, "band_gap_eV": 2.0, "magnetic_order": "ferromagnetic", "kind_of_order_is_decided_in_this_method": false}, "notes_on_the_results": {"notes": ["Both edges belong to the minority spin.", "The remaining notes are on the crystal's structure and ground state.", "The magnetic order is undecided, since the lowest states are too close to rank with confidence. The spins lie 8.3 Å or more apart and hardly couple, so they would be paramagnetic at all but the lowest temperatures."]}, "run_times": {"this_property": ["HSE06 single point with band energies (67 atoms, 12 k-points, bands at 6 k-points, spin-polarised): 2.0 min on 32 vCPUs (Intel Xeon)."]}}